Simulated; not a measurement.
{"formula": "BaPt2GaGe", "space_group": "P4/nmm", "property": "optical response and colour of a metal", "method": {"name": "r²SCAN", "program": "dft", "known_error": "In our tests on 21 metals, its reflectance near 633 nm missed the measured one by 4 percentage points in the median, but by 19 to 28 in copper, TiN and AuAl₂, and in an earlier test by 38 in VN."}, "notes": ["The spectrum is that of independent particles, without local fields or spin–orbit coupling. The free electrons' damping isn't calculated, but taken as 0.1 eV. The transitions between bands are smeared by 0.1 eV, and their lifetimes, which would smooth peaks and dips, are left out.", "A reflectance is a flat surface's at normal incidence, and the colour is that of its mirror reflection in daylight. They and ε are means over polarisations. The film is free-standing and has that mean ε, and the sunlight is AM1.5G. The sphere is far smaller than the wavelength, and a value for a range is a mean over photon energy. The dip is the lowest clear local minimum from 390 to 750 nm, and its place is only rough.", "The lowest plasmon is taken as the first energy at which ε₁ rises through zero with an ε₂ under 2, or under 5 if that zero is sharp. The strongest peak of energy loss can lie far higher. Over 8 eV ε₁ often grazes zero, so the plasmon can be many eV wide, and another zero could have counted. Its energy hasn't been tested against measurement."], "structure": {"origin_choice": 2, "cell": {"a": 4.479, "c": 10.49}, "sites": [["Ba", "2c", 0.25, 0.25, 0.2506], ["Pt", "2a", 0.75, 0.25, 0], ["Pt", "2c", 0.25, 0.25, 0.6253], ["Ga", "2b", 0.75, 0.25, 0.5], ["Ge", "2c", 0.25, 0.25, 0.8827]], "relaxed_in": "r²SCAN", "starting_structure": "a calculated one from the Open Quantum Materials Database"}, "values": {"unscreened_plasma_energy_of_free_electrons_eV": 4.48, "least_unscreened_plasma_energy_over_polarisations_eV": 3.28, "polarisation_of_plasmon_and_onset": "across c", "lowest_plasmon_eV": 12.35, "interband_onset_eV": null, "reflectance_percent": {"450 nm": 42, "550 nm": 56, "633 nm": 54, "650 nm": 55}, "permittivity_at_633_nm": {"ε1": -4.2, "ε2": 11}, "dip_in_reflectance": {"wavelength_nm": 420, "reflectance_percent": 33}, "interband_ε2": {"0.5 eV": 66, "0.75 eV": 40, "1 eV": 29, "1.25 eV": 25, "1.5 eV": 19, "2 eV": 11, "3 eV": 7.9, "5 eV": 6.9}, "plasmonic_quality_−ε1/ε2_at_633_nm": 0.37, "colour_CIELAB": {"L*": 79, "a*": -7, "b*": 11, "C*": 13}, "sunlight_absorbed_by_an_opaque_piece_percent": 38, "daylight_through_a_10_nm_film_percent": 35, "width_of_hyperbolic_range_eV": 0.0, "absorption_of_a_small_sphere_in_water_um2_per_um3": {"400 to 700 nm": 26, "700 to 1350 nm": 6.3}, "mean_interband_ε2_from_800_to_2500_nm": 33}, "ground_state": {"method": "r²SCAN", "program": "dft", "energy_above_hull_meV_per_atom": 61, "magnetic_order": "none"}, "notes_on_the_results": {"notes": ["The free electrons' plasma energy is 4.48 eV (5.0 across c and 3.3 along c). The plasmon is given for light polarised across c, where the crystal conducts best. That polarisation's ε₁ first rises through zero at 2.04 eV, but with an ε₂ of 12 that is too damped to count as a plasmon. The lowest zero that is sharp, or has little loss, is the plasmon at 12.35 eV. By axis, the lowest plasmons are: none under 8 eV (a zero at 2.04 eV is too damped) across c and 2.82 eV (a zero at 0.91 eV is too damped) along c.", "Up to 8 eV, the mean ε₂ of the transitions between bands has a local peak of 9.5 at 3.2 eV. For light polarised across c, the ε₂ of the transitions between bands is already over 1 at 0.3 eV, the lowest energy that is looked at, so no onset is given. A clear window, in which it stays under 1 just above the plasmon, is looked for only where the plasmon lies under 5 eV.", "At 633 nm, by axis, ε is −0.54 + 12i across c and −11 + 11i along c. Depending on the polarisation, it reflects 46% across c and 71% along c, a contrast of 25 points.", "Between 0.5 and 5 eV, a small sphere of it in water absorbs with its most prominent peak at 2.68 eV, where its cross-section for each volume is 46 μm² per μm³ and ε is −2.5 + 3.2i for the polarisation that absorbs most. By 5 eV that cross-section has risen further, to 56. The sphere's plasmon needs ε₁ near −3.5 and a small ε₂.", "From 3.37 eV to 4.32 eV, ε₁ is negative for one polarisation and positive for another, and that is the widest of several such stretches. But to count as hyperbolic it has to be larger in size than ε₂ in both, and no such range is 0.05 eV wide. Within that stretch it comes nearest at 3.60 eV, where ε is −1.7 + 8.0i across c and 1.3 + 5.7i along c."]}, "run_times": {"this_property": ["r²SCAN single point with independent-particle optics (10 atoms, 294 k-points, 147-point k-mesh for the optics, 169 bands, k·p interpolation between the k-points): 88 s on 4 vCPUs (AMD EPYC)."]}}